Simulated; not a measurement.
{"formula": "CaAg2(SeO3)2", "space_group": "C2/m", "property": "lattice thermal conductivity", "of": {"temperature_K": 300}, "method": {"name": "harmonic phonons by finite displacements in r²SCAN", "program": "Our DFT code for the forces and phonopy 4.13 for the interpolation, with our own scripts for the force constants and sums", "known_error": "In our tests of r²SCAN, 11 of 136 crystals with a measured structure had an imaginary mode, and in 7 crystals whose lowest mode was at 20i to 73i cm⁻¹, VASP's lay within 9 cm⁻¹ of it."}, "notes": ["Wavevectors q are in the reciprocal axes of the conventional cell.", "The remaining notes are on the crystal's structure and ground state.", "r²SCAN puts Cu's and Ag's filled d levels too high, so such a compound's gap is typically 0.8 to 1.5 eV too narrow, and can close."], "structure": {"cell": {"a": 8.787, "b": 5.734, "c": 7.022, "beta": 116.57}, "sites": [["Ag", "4i", 0.1767, 0, 0.6019], ["Ca", "2a", 0, 0, 0], ["Se", "4i", 0.4219, 0, 0.2535], ["O", "4i", 0.2744, 0, 0.9989], ["O", "8j", 0.0565, 0.2702, 0.2784]], "relaxed_in": "r²SCAN", "starting_structure": "a calculated one from the Alexandria database"}, "values": {"conductivity_W_per_m_K": null}, "ground_state": {"method": "r²SCAN", "program": "our DFT code", "energy_above_hull_meV_per_atom": 78, "magnetic_order": "none"}, "notes_on_the_results": {"notes": ["No conductivity was calculated, since the Boltzmann equation needs every phonon to be real.", "There are imaginary modes at 1 of the 6 wavevectors that were calculated. The lowest calculated mode is 18i cm⁻¹ at q = (0, 0, 1/2). It has 51% of its kinetic energy on O, 30% on Se and 13% on Ag, and moves the atoms mostly along b. O moves furthest. So the crystal would probably distort at 0 K, unless zero-point motion prevents it. Heat can make such a structure stable, which harmonic phonons can't show."]}, "run_times": {"this_property": ["Our DFT code, r²SCAN single point, 23 runs (11 atoms, 128 k-points): 18 to 28 s each on 4 vCPUs (Intel Xeon), summing to 10 min.", "Our DFT code, r²SCAN single point, 69 runs (22 atoms, 64 k-points): 6 to 44 s each on 16 vCPUs, summing to 19 min.", "Our DFT code, r²SCAN DFPT permittivity and Born charges with their ground state (11 atoms, 100 k-points, further k-points of its own for the field's response): 22 s on 16 vCPUs (Intel Xeon).", "phonopy, phonon spectrum and thermal properties from given force constants (11 atoms): 5 s on 4 vCPUs (AMD EPYC).", "phonopy, phonon density of states from given force constants (11 atoms): 3 s on 4 vCPUs (AMD EPYC).", "Together these used 5.8 vCPU-hours."]}}